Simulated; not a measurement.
{"formula": "Ba2PtBi2", "space_group": "C2/m", "property": "orbital make-up of the electronic states", "method": {"name": "r²SCAN+rVV10, with Löwdin's projections of the states", "program": "our DFT code", "known_error": "In our tests on 61 crystals, our DFT code and VASP agreed within 0.05 eV on a centre and 1 point on a share nine times in ten, but another choice of orbitals often changes a share by 10 to 60% of itself, and typically moves a centre by 0.1 eV, or by 0.3 for an early metal's d and 0.7 for a metal's p."}, "notes": ["Our DFT code projects the states on free atoms' orbitals, made orthogonal by Löwdin's method, and our own script averages over energy, so counts and shares are approximate.", "A shell's centre is the mean energy of the middle 80% of its filled states, over all its element's atoms, and its marks are the means around their 10% and 90% points. Its count includes its share of the bonds, so a formally empty shell has one too.", "Energies are from the Fermi level, and states are counted down to −12 eV, or −17 for Ba 5p, Bi 6s and Bi 6p. A shell may have gaps between its marks, so its centre is a mean and needn't be a level. Weight in a distant band can pull a mark far out, and the centre too.", "Densities of states are of both spins, and are converged to about 5%, except beside narrow peaks and in dips. Those at the Fermi level are averaged over about 0.1 eV, so beside a steep edge they take in its tail.", "The rest of the states lies in shells that aren't named, such as most elements' outer s, or in no orbital, as between the atoms. Most metals' empty p shells aren't projected on, so their neighbours' counts and shares take in part of that weight.", "The empty d shell of Ba is projected on for the shares, and not for the counts.", "The d shell of Ba is wide enough to take in part of the neighbours' states, so its weight at the Fermi level can be too high.", "These states are calculated without spin–orbit coupling, which would split Ba 5p, Bi 6p and Pt 5d."], "caution": "The crystal's structure or ground state is in some doubt; see the notes after the results.", "structure": {"cell": {"a": 12.574, "b": 4.8, "c": 12.743, "beta": 118.82}, "sites": [["Ba", "4i", -0.0064, 0, 0.3461], ["Ba", "4i", 0.1696, 0, 0.114], ["Pt", "4i", 0.2986, 0, 0.6522], ["Bi", "4i", 0.3192, 0, 0.4376], ["Bi", "4i", 0.4724, 0, 0.1415]], "relaxed_in": "r²SCAN+rVV10", "starting_structure": "a calculated one from the Alexandria database"}, "values": {"filled_shells": {"Ba 5p": {"electrons_per_atom": 6.0, "centre_eV": -13.75, "lower_mark_eV": -14.1, "upper_mark_eV": -13.2}, "Pt 5d": {"electrons_per_atom": 9.2, "centre_eV": -2.84, "lower_mark_eV": -3.9, "upper_mark_eV": -1.3}, "Bi 6s": {"electrons_per_atom": 1.8, "centre_eV": -10.6, "lower_mark_eV": -11.9, "upper_mark_eV": -8.1}, "Bi 6p": {"electrons_per_atom": 4.2, "centre_eV": -2.08, "lower_mark_eV": -4.6, "upper_mark_eV": -0.4}}, "states_at_the_fermi_level_per_eV_per_atom": 0.41, "mean_states_per_eV_per_atom_in_ranges_from_the_fermi_level": {"−1.5 to 0 eV": 0.78, "−0.3 to 0 eV": 0.66, "0 to 0.3 eV": 0.44, "0 to 1.5 eV": 0.36}, "shares_at_the_fermi_level_percent": {"Bi 6p": 48, "Ba 5d": 26, "Pt 5d": 17, "Bi 6s": 2, "the rest": 7}, "states_at_the_fermi_level_per_eV_per_atom_of_its_element": {"Ba 5d": 0.27, "Pt 5d": 0.35, "Bi 6s": 0.018, "Bi 6p": 0.49}}, "ground_state": {"method": "r²SCAN+rVV10", "program": "our DFT code", "energy_above_hull_meV_per_atom": 52, "magnetic_order": "none"}, "notes_on_the_results": {"notes": ["Within 1.5 eV of the Fermi level the density of states, per eV and atom and averaged over about 0.1 eV, is highest (1.02) at −1.40 eV. It stays above half of that from −1.88 to −0.08 eV, which reaches beyond those 1.5 eV. Within 1.5 eV of the Fermi level it is lowest (0.17) at +1.10 eV.", "The remaining notes are on the crystal's structure and ground state.", "Spin–orbit coupling takes the ground state's density of states at the Fermi level from 0.41 to 0.58 per eV per atom. So large a change may come from a sharp peak, and is then unreliable."]}, "run_times": {"this_property": ["Our DFT code, r²SCAN+rVV10 single point with density of states, 2 runs (10 atoms, 8×8×8 k-mesh, 15×15×15 k-mesh for the density of states): 2.7 to 3.1 min each on 16 vCPUs (AMD EPYC).", "Of these, the runs added for the analysis of the shells (methods run: r²SCAN+rVV10) used 43 vCPU-minutes.", "Of these, the runs added for the analysis of the Fermi level (methods run: r²SCAN+rVV10) used 49 vCPU-minutes.", "A calculation may also rest on runs that weren't added for it."]}}